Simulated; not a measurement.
{"material": "amorphous Al₂O₃ on Si", "family": "amorphous insulators on silicon, germanium and other cubic channels", "design": {"channel": "Si", "host": "Al", "guest": null, "share": 0.2, "nitrogen": 0}, "what": "one periodic stack of amorphous Al₂O₃ and Si(001), with two interfaces", "formula": "Al54O97Si88", "method": "A stack is periodic, with two abrupt interfaces on Si(001), and has no native oxide, interlayer, hydrogen or fixed charge. The insulator has just enough extra anions to take the electrons of the faces' cut bonds. The insulator was melted and quenched between the faces by the learned potential PET-MAD, with every mass set to 25 u, under restraints that keep the channel whole, its back bonds free of anions, the anions apart and the film unpolarised. Then r²SCAN relaxed it for up to about eight steps at one k-point, with the channel's inner planes held, and lined up the two sides by the potentials at their atoms. The insulator's edges are medians over 6 cells of the glass alone, which PET-MAD quenched and r²SCAN relaxed. They are from PBE0 with 1/ε∞ of exact exchange, in one snapshot of PET-MAD's zero-point and 300 K vibrations. The channel's edges are HSE06's at r²SCAN's lattice, with the valence edge raised as spin–orbit coupling raises r²SCAN's. The code is our DFT code, but for the channel's lattice and spin–orbit shift and the glass's ε∞, which are VASP's.", "check_against_measurements": {"summary": "This method failed its check, against internal photoemission from one group on 12 channels and photoemission from seven groups on silicon. Between channels, a change in the insulator's conduction edge over the channel's valence edge was 0.68 eV off (root mean square), where 0.5 was allowed and predicting no change gives 0.70. A change of insulator was 0.69 eV off for electrons, against 0.64, and 0.87 for holes, against 0.92. Without silica, both were about twice as far off as predicting no change. Against internal photoemission, the conduction edges of insulators other than silica lay 0.5 eV too low on silicon, on average, and 0.5 eV too high on germanium. Barriers for holes were 0.7 eV too high on average, and Al₂O₃'s and HfO₂'s on silicon 0.9 to 2.3 eV too high. Nine of the alloy channels weren't compared, SiGe among them. The channel's gap, which the barrier for electrons subtracts, is unchecked, as are the density, the permittivity and the bonds.", "properties": {}}, "caveats": ["The potential feels no long-range field, and it sets where the ions near the interface end up, and so the interface's dipole. Melting eight pairs again in r²SCAN moved their mean barriers by up to 0.7 eV, and the standard errors leave that out.", "A stack has a gap if r²SCAN gives it over 0.3 eV at its one k-point. The others are averaged in, and the mean is unsound if they are the majority.", "By our own rule, a cell is partly crystallised if its cations' strongest Bragg peak is over half a perfect crystal's. Glassy ones have 0.15 to 0.4 of it, and some lie between.", "The hybrid's gaps of these glasses can miss those of real films by about 2 eV either way. Silica's is 9.9 eV against a measured 8.9 (Afanas'ev and Stesmans, 2000)."], "why_null": "On silicon, melts by this potential put the conduction edges of Al₂O₃, AlN and ZrO₂ 0.9 to 1.7 eV below those from internal photoemission, so such melts' barriers are left null where the cations are mostly Al or mostly Zr.", "against_photoemission": "In this design's mean, the insulator's conduction edge over the channel's valence edge is 1.12 eV below the median of 4 series of measurements (whose values span 0.6 eV), and the barrier for holes is 1.76 eV above the median of 6 series of measurements (whose values span 1.0 eV).", "this_stack": {"electron_barrier_ev": null, "hole_barrier_ev": null, "r2scan_gap_at_one_k_point_ev": 0.819}, "mean_of_all_stacks": {"electron_barrier_ev": null, "hole_barrier_ev": null, "percent_with_a_gap": 90.0}, "partly_crystallised": false, "strongest_bragg_peak_of_the_cations": 0.174, "mean_atom_of_the_channel_faces": {"bonds_to_insulator_anions": 2.0, "bonds_to_insulator_cations": 0.0, "bonds_along_the_face": 0.0, "share_with_under_four_bonds": 0.0}, "largest_force_left_ev_angstrom": 0.067, "quench_ps": 13.8, "structure_from_learned_potential": {"lattice_angstrom": [[10.88, 0.0, 0.0], [0.0, 10.88, 0.0], [0.0, 0.0, 31.033]], "sites_fractional": [["Si", 0.9858, 0.9796, 0.4464], ["Si", 0.2813, 0.2768, 0.4429], ["Si", 0.9978, 0.4613, 0.4433], ["Si", 0.2772, 0.7569, 0.4386], ["Si", 0.4684, 0.976, 0.4372], ["Si", 0.7815, 0.2667, 0.4396], ["Si", 0.4789, 0.4955, 0.4433], ["Si", 0.7836, 0.7711, 0.4408], ["Si", 0.136, 0.3698, 0.3953], ["Si", 0.372, 0.1268, 0.3957], ["Si", 0.1269, 0.8726, 0.3996], ["Si", 0.3804, 0.6233, 0.3923], ["Si", 0.6297, 0.3811, 0.4005], ["Si", 0.8857, 0.1217, 0.397], ["Si", 0.6303, 0.8744, 0.3975], ["Si", 0.8911, 0.6227, 0.4003], ["Si", 0.004, 0.2488, 0.3515], ["Si", 0.2452, 0.0007, 0.3523], ["Si", 0.0056, 0.7494, 0.3528], ["Si", 0.25, 0.5014, 0.3503], ["Si", 0.5048, 0.2531, 0.3534], ["Si", 0.7517, 0.0029, 0.3525], ["Si", 0.506, 0.7524, 0.3509], ["Si", 0.7539, 0.504, 0.3541], ["Si", 0.125, 0.125, 0.3068], ["Si", 0.375, 0.375, 0.3068], ["Si", 0.125, 0.625, 0.3068], ["Si", 0.375, 0.875, 0.3068], ["Si", 0.625, 0.125, 0.3068], ["Si", 0.875, 0.375, 0.3068], ["Si", 0.625, 0.625, 0.3068], ["Si", 0.875, 0.875, 0.3068], ["Si", 0.0, 0.0, 0.2629], ["Si", 0.25, 0.25, 0.2629], ["Si", 0.0, 0.5, 0.2629], ["Si", 0.25, 0.75, 0.2629], ["Si", 0.5, 0.0, 0.2629], ["Si", 0.75, 0.25, 0.2629], ["Si", 0.5, 0.5, 0.2629], ["Si", 0.75, 0.75, 0.2629], ["Si", 0.125, 0.375, 0.2191], ["Si", 0.375, 0.125, 0.2191], ["Si", 0.125, 0.875, 0.2191], ["Si", 0.375, 0.625, 0.2191], ["Si", 0.625, 0.375, 0.2191], ["Si", 0.875, 0.125, 0.2191], ["Si", 0.625, 0.875, 0.2191], ["Si", 0.875, 0.625, 0.2191], ["Si", 0.0, 0.25, 0.1753], ["Si", 0.25, 0.0, 0.1753], ["Si", 0.0, 0.75, 0.1753], ["Si", 0.25, 0.5, 0.1753], ["Si", 0.5, 0.25, 0.1753], ["Si", 0.75, 0.0, 0.1753], ["Si", 0.5, 0.75, 0.1753], ["Si", 0.75, 0.5, 0.1753], ["Si", 0.125, 0.125, 0.1315], ["Si", 0.375, 0.375, 0.1315], ["Si", 0.125, 0.625, 0.1315], ["Si", 0.375, 0.875, 0.1315], ["Si", 0.625, 0.125, 0.1315], ["Si", 0.875, 0.375, 0.1315], ["Si", 0.625, 0.625, 0.1315], ["Si", 0.875, 0.875, 0.1315], ["Si", 0.0001, 0.0051, 0.0877], ["Si", 0.2457, 0.2535, 0.0857], ["Si", 0.0033, 0.5004, 0.0873], ["Si", 0.2514, 0.7474, 0.0865], ["Si", 0.501, 0.0038, 0.0888], ["Si", 0.7429, 0.2526, 0.0871], ["Si", 0.5007, 0.499, 0.0846], ["Si", 0.7464, 0.751, 0.0889], ["Si", 0.1268, 0.3858, 0.0388], ["Si", 0.3757, 0.1244, 0.0448], ["Si", 0.1301, 0.8815, 0.0452], ["Si", 0.3792, 0.6293, 0.0396], ["Si", 0.6217, 0.3696, 0.0378], ["Si", 0.8681, 0.1288, 0.045], ["Si", 0.6284, 0.8831, 0.0461], ["Si", 0.8737, 0.6276, 0.0467], ["Si", 0.9734, 0.271, 0.0033], ["Si", 0.2816, 0.9753, 0.0008], ["Si", 0.9789, 0.7783, 0.0073], ["Si", 0.2765, 0.4923, 0.9909], ["Si", 0.4676, 0.2612, 0.9953], ["Si", 0.7677, 0.9845, 0.9994], ["Si", 0.4968, 0.7759, 0.0012], ["Si", 0.7746, 0.4848, 0.0016], ["O", 0.2317, 0.5112, 0.8555], ["O", 0.1511, 0.9543, 0.814], ["Al", 0.3848, 0.2567, 0.7606], ["Al", 0.0758, 0.0413, 0.546], ["Al", 0.2535, 0.7621, 0.7388], ["O", 0.043, 0.0262, 0.4915], ["O", 0.984, 0.9158, 0.5706], ["Al", 0.9517, 0.4468, 0.7622], ["O", 0.7914, 0.6751, 0.8119], ["Al", 0.9308, 0.2735, 0.5951], ["Al", 0.7004, 0.6798, 0.9282], ["O", 0.9686, 0.4328, 0.5963], ["O", 0.3621, 0.0351, 0.658], ["O", 0.6037, 0.6582, 0.5667], ["Al", 0.5814, 0.2944, 0.8851], ["O", 0.3709, 0.7077, 0.8758], ["O", 0.7611, 0.1855, 0.7364], ["O", 0.2185, 0.267, 0.9096], ["O", 0.2177, 0.197, 0.7608], ["Al", 0.7536, 0.2148, 0.6796], ["O", 0.6784, 0.3561, 0.6934], ["Al", 0.8265, 0.7021, 0.7572], ["Al", 0.1343, 0.325, 0.5254], ["Al", 0.8944, 0.5641, 0.623], ["O", 0.7009, 0.2973, 0.9213], ["O", 0.3737, 0.3778, 0.9889], ["Al", 0.1927, 0.5119, 0.7979], ["O", 0.8764, 0.3799, 0.9819], ["Al", 0.3546, 0.3834, 0.6006], ["O", 0.5806, 0.8486, 0.5297], ["O", 0.6773, 0.7063, 0.7307], ["O", 0.3047, 0.3485, 0.7048], ["O", 0.734, 0.5211, 0.6298], ["Al", 0.3228, 0.1423, 0.9236], ["O", 0.7488, 0.5361, 0.9512], ["O", 0.582, 0.7842, 0.6439], ["O", 0.0988, 0.7867, 0.7119], ["Al", 0.5085, 0.0536, 0.6836], ["O", 0.2773, 0.4892, 0.6352], ["O", 0.7092, 0.0264, 0.9541], ["O", 0.5071, 0.577, 0.4862], ["Al", 0.0803, 0.6155, 0.7061], ["O", 0.6771, 0.4031, 0.5438], ["Al", 0.5253, 0.9992, 0.5308], ["O", 0.5762, 0.1383, 0.8683], ["O", 0.9272, 0.5927, 0.7336], ["O", 0.7357, 0.2039, 0.4837], ["Al", 0.2256, 0.6561, 0.8881], ["O", 0.2399, 0.046, 0.9574], ["O", 0.8683, 0.8885, 0.4554], ["Al", 0.345, 0.0535, 0.6013], ["O", 0.3827, 0.3836, 0.4567], ["O", 0.5177, 0.9332, 0.8941], ["Al", 0.0539, 0.8188, 0.7996], ["O", 0.9973, 0.963, 0.652], ["O", 0.9824, 0.2926, 0.7423], ["Al", 0.46, 0.8912, 0.7608], ["Al", 0.018, 0.1103, 0.6724], ["Al", 0.4838, 0.4245, 0.8169], ["O", 0.0427, 0.0683, 0.885], ["O", 0.9558, 0.8463, 0.8457], ["O", 0.5353, 0.3162, 0.7742], ["O", 0.5656, 0.5594, 0.7951], ["O", 0.4614, 0.1995, 0.9461], ["Al", 0.9952, 0.7562, 0.5578], ["Al", 0.5949, 0.6938, 0.5096], ["O", 0.1677, 0.6961, 0.7884], ["O", 0.9045, 0.118, 0.8121], ["Al", 0.1333, 0.5125, 0.6045], ["O", 0.1534, 0.8196, 0.8963], ["O", 0.9246, 0.8328, 0.762], ["Al", 0.9089, 0.1548, 0.7598], ["O", 0.0403, 0.7168, 0.9659], ["Al", 0.0058, 0.7505, 0.9124], ["Al", 0.1446, 0.3061, 0.7255], ["Al", 0.1724, 0.9659, 0.8732], ["O", 0.2618, 0.5244, 0.9377], ["Al", 0.6815, 0.3255, 0.7523], ["Al", 0.1174, 0.6187, 0.509], ["Al", 0.7923, 0.7878, 0.8571], ["O", 0.4978, 0.533, 0.699], ["O", 0.8885, 0.3653, 0.4558], ["O", 0.5844, 0.7253, 0.9629], ["Al", 0.2505, 0.048, 0.7806], ["O", 0.5954, 0.1328, 0.5543], ["O", 0.0749, 0.4628, 0.4941], ["Al", 0.2904, 0.4099, 0.8947], ["O", 0.8759, 0.8803, 0.9919], ["Al", 0.9679, 0.8896, 0.7069], ["Al", 0.6875, 0.0856, 0.5981], ["Al", 0.498, 0.793, 0.8663], ["Al", 0.5375, 0.6272, 0.7455], ["O", 0.644, 0.116, 0.6537], ["Al", 0.8838, 0.8811, 0.6192], ["O", 0.9017, 0.2145, 0.6525], ["O", 0.7345, 0.9317, 0.5989], ["O", 0.1489, 0.2021, 0.677], ["O", 0.251, 0.6275, 0.7059], ["O", 0.7286, 0.7, 0.4815], ["Al", 0.6958, 0.2507, 0.5338], ["O", 0.6422, 0.7169, 0.8751], ["O", 0.8938, 0.7176, 0.6022], ["O", 0.3796, 0.8608, 0.4534], ["O", 0.7924, 0.2036, 0.5803], ["O", 0.7675, 0.9559, 0.868], ["O", 0.3968, 0.1075, 0.7979], ["O", 0.5661, 0.9356, 0.7181], ["O", 0.493, 0.8913, 0.8164], ["Al", 0.9149, 0.0122, 0.8517], ["O", 0.2147, 0.2409, 0.4882], ["O", 0.0311, 0.469, 0.8121], ["O", 0.0409, 0.214, 0.5579], ["Al", 0.7208, 0.521, 0.8243], ["O", 0.019, 0.1895, 0.9637], ["O", 0.9754, 0.3528, 0.8986], ["Al", 0.3342, 0.5029, 0.6883], ["O", 0.7873, 0.4288, 0.7776], ["O", 0.1198, 0.6387, 0.5684], ["O", 0.3339, 0.4172, 0.7887], ["O", 0.0572, 0.6166, 0.8874], ["O", 0.3011, 0.9246, 0.7474], ["O", 0.4221, 0.7363, 0.7494], ["O", 0.8422, 0.7494, 0.9113], ["O", 0.2183, 0.0345, 0.5706], ["O", 0.2211, 0.4044, 0.566], ["Al", 0.8171, 0.4011, 0.9182], ["O", 0.8258, 0.5046, 0.8709], ["Al", 0.6509, 0.0216, 0.9021], ["Al", 0.9869, 0.4878, 0.8652], ["O", 0.3125, 0.051, 0.8757], ["Al", 0.3168, 0.1979, 0.6726], ["O", 0.6289, 0.4009, 0.8453], ["O", 0.4299, 0.3611, 0.8729], ["O", 0.5131, 0.438, 0.6141], ["O", 0.12, 0.4696, 0.7406], ["O", 0.4924, 0.0521, 0.4811], ["Al", 0.6335, 0.5074, 0.5804], ["Al", 0.6052, 0.4683, 0.6618], ["O", 0.9888, 0.7099, 0.5058], ["O", 0.3561, 0.2285, 0.6168], ["O", 0.9821, 0.0504, 0.7248], ["O", 0.3857, 0.8714, 0.9872], ["Al", 0.5928, 0.8219, 0.589], ["O", 0.2382, 0.6783, 0.4808], ["O", 0.8235, 0.8459, 0.6797], ["Al", 0.06, 0.2178, 0.9116], ["Al", 0.4603, 0.0363, 0.8466], ["Al", 0.664, 0.8212, 0.6885], ["O", 0.4418, 0.1744, 0.7125], ["O", 0.0377, 0.5685, 0.6533], ["O", 0.4728, 0.9629, 0.5852]]}, "structure_after_r2scan": {"lattice_angstrom": [[10.88, 0.0, 0.0], [0.0, 10.88, 0.0], [0.0, 0.0, 31.033]], "sites_fractional": [["Si", 0.9828, 0.9766, 0.4435], ["Si", 0.279, 0.2749, 0.4405], ["Si", 0.9931, 0.456, 0.441], ["Si", 0.2725, 0.7523, 0.4358], ["Si", 0.4652, 0.9709, 0.4348], ["Si", 0.7755, 0.2635, 0.4375], ["Si", 0.4768, 0.493, 0.4402], ["Si", 0.7822, 0.7662, 0.4394], ["Si", 0.1339, 0.3676, 0.3939], ["Si", 0.3709, 0.1245, 0.3946], ["Si", 0.1244, 0.8709, 0.3983], ["Si", 0.3778, 0.6206, 0.3904], ["Si", 0.6273, 0.3796, 0.3992], ["Si", 0.8823, 0.1199, 0.396], ["Si", 0.6284, 0.8703, 0.3971], ["Si", 0.8901, 0.6199, 0.3992], ["Si", 0.0015, 0.2467, 0.3507], ["Si", 0.2442, 0.9993, 0.3515], ["Si", 0.0036, 0.7479, 0.3519], ["Si", 0.248, 0.4993, 0.3491], ["Si", 0.503, 0.252, 0.3525], ["Si", 0.7495, 0.9998, 0.3519], ["Si", 0.5044, 0.7511, 0.3501], ["Si", 0.753, 0.5023, 0.3533], ["Si", 0.125, 0.125, 0.3068], ["Si", 0.375, 0.375, 0.3068], ["Si", 0.125, 0.625, 0.3068], ["Si", 0.375, 0.875, 0.3068], ["Si", 0.625, 0.125, 0.3068], ["Si", 0.875, 0.375, 0.3068], ["Si", 0.625, 0.625, 0.3068], ["Si", 0.875, 0.875, 0.3068], ["Si", 0.0, 0.0, 0.2629], ["Si", 0.25, 0.25, 0.2629], ["Si", 0.0, 0.5, 0.2629], ["Si", 0.25, 0.75, 0.2629], ["Si", 0.5, 0.0, 0.2629], ["Si", 0.75, 0.25, 0.2629], ["Si", 0.5, 0.5, 0.2629], ["Si", 0.75, 0.75, 0.2629], ["Si", 0.125, 0.375, 0.2191], ["Si", 0.375, 0.125, 0.2191], ["Si", 0.125, 0.875, 0.2191], ["Si", 0.375, 0.625, 0.2191], ["Si", 0.625, 0.375, 0.2191], ["Si", 0.875, 0.125, 0.2191], ["Si", 0.625, 0.875, 0.2191], ["Si", 0.875, 0.625, 0.2191], ["Si", 0.0, 0.25, 0.1753], ["Si", 0.25, 0.0, 0.1753], ["Si", 0.0, 0.75, 0.1753], ["Si", 0.25, 0.5, 0.1753], ["Si", 0.5, 0.25, 0.1753], ["Si", 0.75, 0.0, 0.1753], ["Si", 0.5, 0.75, 0.1753], ["Si", 0.75, 0.5, 0.1753], ["Si", 0.125, 0.125, 0.1315], ["Si", 0.375, 0.375, 0.1315], ["Si", 0.125, 0.625, 0.1315], ["Si", 0.375, 0.875, 0.1315], ["Si", 0.625, 0.125, 0.1315], ["Si", 0.875, 0.375, 0.1315], ["Si", 0.625, 0.625, 0.1315], ["Si", 0.875, 0.875, 0.1315], ["Si", 0.9995, 0.0051, 0.0875], ["Si", 0.2452, 0.2537, 0.0853], ["Si", 0.0021, 0.5009, 0.0867], ["Si", 0.2505, 0.7475, 0.0864], ["Si", 0.4999, 0.0043, 0.0883], ["Si", 0.7425, 0.2517, 0.087], ["Si", 0.4989, 0.4985, 0.0842], ["Si", 0.7453, 0.751, 0.0886], ["Si", 0.1245, 0.384, 0.0377], ["Si", 0.3714, 0.1225, 0.0434], ["Si", 0.127, 0.8795, 0.0446], ["Si", 0.3763, 0.6271, 0.0387], ["Si", 0.6182, 0.3667, 0.0373], ["Si", 0.8653, 0.126, 0.0444], ["Si", 0.6263, 0.8816, 0.0453], ["Si", 0.8701, 0.626, 0.0456], ["Si", 0.9715, 0.2672, 0.0028], ["Si", 0.2779, 0.9712, 0.9998], ["Si", 0.9763, 0.7757, 0.0065], ["Si", 0.2742, 0.4884, 0.9902], ["Si", 0.4637, 0.2579, 0.9936], ["Si", 0.7663, 0.9806, 0.9985], ["Si", 0.4937, 0.774, 0.0007], ["Si", 0.7711, 0.4802, 0.0009], ["O", 0.2267, 0.5006, 0.8545], ["O", 0.1455, 0.9426, 0.8134], ["Al", 0.3808, 0.2413, 0.7597], ["Al", 0.067, 0.0335, 0.5438], ["Al", 0.2464, 0.7503, 0.7376], ["O", 0.0393, 0.0221, 0.4891], ["O", 0.9756, 0.9081, 0.5684], ["Al", 0.9472, 0.4339, 0.7611], ["O", 0.7848, 0.6632, 0.8108], ["Al", 0.9229, 0.2659, 0.5931], ["Al", 0.6944, 0.6726, 0.9282], ["O", 0.9583, 0.425, 0.5952], ["O", 0.3569, 0.025, 0.6557], ["O", 0.5962, 0.6539, 0.565], ["Al", 0.576, 0.2838, 0.8844], ["O", 0.3639, 0.6981, 0.8746], ["O", 0.755, 0.1743, 0.7347], ["O", 0.2145, 0.2574, 0.9076], ["O", 0.2143, 0.1845, 0.7596], ["Al", 0.7473, 0.2039, 0.6783], ["O", 0.6718, 0.345, 0.6916], ["Al", 0.8211, 0.6892, 0.7563], ["Al", 0.1264, 0.3181, 0.5229], ["Al", 0.8848, 0.5567, 0.6218], ["O", 0.6969, 0.2876, 0.9196], ["O", 0.3727, 0.3755, 0.9826], ["Al", 0.1876, 0.4998, 0.7974], ["O", 0.8734, 0.3756, 0.98], ["Al", 0.3428, 0.3743, 0.5995], ["O", 0.5798, 0.8443, 0.5272], ["O", 0.6725, 0.6937, 0.7289], ["O", 0.2979, 0.3367, 0.7025], ["O", 0.7233, 0.5134, 0.628], ["Al", 0.3194, 0.1334, 0.9224], ["O", 0.7404, 0.5277, 0.9501], ["O", 0.5748, 0.7841, 0.642], ["O", 0.0929, 0.7753, 0.7091], ["Al", 0.5018, 0.0406, 0.6822], ["O", 0.266, 0.4794, 0.6341], ["O", 0.7058, 0.0212, 0.953], ["O", 0.5063, 0.5778, 0.4822], ["Al", 0.0737, 0.6043, 0.705], ["O", 0.6593, 0.3981, 0.5416], ["Al", 0.5197, 0.9925, 0.5284], ["O", 0.5709, 0.1283, 0.8665], ["O", 0.9216, 0.5798, 0.7326], ["O", 0.728, 0.2022, 0.4819], ["Al", 0.2202, 0.644, 0.8888], ["O", 0.2343, 0.036, 0.9548], ["O", 0.8651, 0.8861, 0.4525], ["Al", 0.3363, 0.044, 0.5994], ["O", 0.3808, 0.3813, 0.4541], ["O", 0.5128, 0.9241, 0.8928], ["Al", 0.048, 0.8077, 0.7992], ["O", 0.9907, 0.9513, 0.6499], ["O", 0.9776, 0.2789, 0.7416], ["Al", 0.4525, 0.8795, 0.7604], ["Al", 0.0119, 0.0976, 0.6709], ["Al", 0.4787, 0.4124, 0.8157], ["O", 0.0372, 0.0587, 0.8838], ["O", 0.9472, 0.8357, 0.8438], ["O", 0.5296, 0.3031, 0.7727], ["O", 0.5608, 0.5461, 0.7933], ["O", 0.4583, 0.1926, 0.9443], ["Al", 0.9869, 0.7489, 0.5556], ["Al", 0.5946, 0.6898, 0.5076], ["O", 0.1592, 0.6844, 0.7862], ["O", 0.8973, 0.1017, 0.8103], ["Al", 0.1236, 0.5056, 0.6032], ["O", 0.1458, 0.8079, 0.8943], ["O", 0.92, 0.8192, 0.7601], ["Al", 0.9023, 0.1415, 0.7584], ["O", 0.0382, 0.7115, 0.9653], ["Al", 0.0004, 0.7378, 0.9123], ["Al", 0.1397, 0.2932, 0.7247], ["Al", 0.1678, 0.9558, 0.8734], ["O", 0.255, 0.5211, 0.9361], ["Al", 0.6762, 0.314, 0.7512], ["Al", 0.1121, 0.6141, 0.5067], ["Al", 0.7861, 0.776, 0.8564], ["O", 0.4902, 0.5222, 0.6975], ["O", 0.883, 0.3618, 0.4536], ["O", 0.5775, 0.7236, 0.961], ["Al", 0.2447, 0.0356, 0.7801], ["O", 0.5884, 0.1254, 0.5524], ["O", 0.0679, 0.4579, 0.4919], ["Al", 0.2862, 0.4014, 0.8946], ["O", 0.8746, 0.8775, 0.9886], ["Al", 0.9617, 0.8765, 0.7052], ["Al", 0.6806, 0.0806, 0.5963], ["Al", 0.4924, 0.7821, 0.8667], ["Al", 0.5319, 0.6159, 0.7443], ["O", 0.6365, 0.1062, 0.6522], ["Al", 0.8759, 0.8727, 0.6174], ["O", 0.8946, 0.201, 0.6504], ["O", 0.7291, 0.9273, 0.5965], ["O", 0.1427, 0.1886, 0.6762], ["O", 0.2443, 0.6151, 0.7053], ["O", 0.7308, 0.6949, 0.4808], ["Al", 0.6845, 0.2466, 0.5319], ["O", 0.6366, 0.7061, 0.8744], ["O", 0.8847, 0.7091, 0.5998], ["O", 0.375, 0.8564, 0.4504], ["O", 0.7816, 0.2025, 0.5788], ["O", 0.7606, 0.9449, 0.8672], ["O", 0.3935, 0.0927, 0.796], ["O", 0.5586, 0.9237, 0.7173], ["O", 0.4869, 0.878, 0.8157], ["Al", 0.9084, 0.0006, 0.8513], ["O", 0.2118, 0.2387, 0.4859], ["O", 0.0265, 0.4571, 0.8109], ["O", 0.0303, 0.2073, 0.555], ["Al", 0.7165, 0.5078, 0.8236], ["O", 0.0158, 0.1845, 0.9632], ["O", 0.9701, 0.3401, 0.8968], ["Al", 0.3266, 0.4913, 0.687], ["O", 0.7827, 0.4168, 0.7761], ["O", 0.1104, 0.6302, 0.5663], ["O", 0.3282, 0.4051, 0.787], ["O", 0.0508, 0.605, 0.8864], ["O", 0.2937, 0.912, 0.7465], ["O", 0.4162, 0.7247, 0.7479], ["O", 0.8374, 0.7372, 0.91], ["O", 0.208, 0.0286, 0.5694], ["O", 0.2108, 0.3957, 0.5645], ["Al", 0.8134, 0.3915, 0.9186], ["O", 0.8211, 0.4919, 0.8696], ["Al", 0.6454, 0.0132, 0.9017], ["Al", 0.9821, 0.4753, 0.8644], ["O", 0.3074, 0.042, 0.8739], ["Al", 0.3109, 0.1866, 0.6714], ["O", 0.6244, 0.3866, 0.8432], ["O", 0.4251, 0.3541, 0.8715], ["O", 0.5014, 0.4315, 0.613], ["O", 0.1131, 0.456, 0.7388], ["O", 0.4856, 0.047, 0.4791], ["Al", 0.6206, 0.5023, 0.5789], ["Al", 0.5969, 0.4568, 0.6604], ["O", 0.9858, 0.708, 0.5031], ["O", 0.3479, 0.2195, 0.6152], ["O", 0.9738, 0.0374, 0.7228], ["O", 0.3834, 0.8695, 0.9852], ["Al", 0.586, 0.8171, 0.5869], ["O", 0.2318, 0.6725, 0.4776], ["O", 0.817, 0.8348, 0.6776], ["Al", 0.0563, 0.2076, 0.911], ["Al", 0.456, 0.0239, 0.8458], ["Al", 0.6577, 0.8106, 0.6875], ["O", 0.4352, 0.1619, 0.7109], ["O", 0.0283, 0.562, 0.6517], ["O", 0.4623, 0.9537, 0.5817]]}, "definitions": "The barrier for holes is the channel's valence edge less the insulator's, and that for electrons is the insulator's conduction edge less the channel's. By our own rule, the glass's valence edge passes over one filled level for every 20 anions, which in oxides usually puts it 0.2 to 0.7 eV under the highest, and with nitrogen can put it further. Its conduction edge passes over up to as many empty levels that are spread over fewer than ten atoms.", "run_times": ["r²SCAN and HSE06 on the channel's crystal in our DFT code (8 atoms): 26 s on 16 vCPUs (Intel Xeon).", "melt, quench and vibrations of the glass with PET-MAD, 6 runs (125 atoms): 1,840 to 2,189 s each on 4 vCPUs (Intel Xeon).", "r²SCAN relaxation of the glass in our DFT code, 6 runs (125 atoms): 111 to 282 s each on 16 vCPUs (AMD EPYC, Intel Xeon).", "levels of the glass in our DFT code, once with HSE06 and twice with dielectric-dependent PBE0, 6 runs (125 atoms): 141 to 354 s each on 16 vCPUs (AMD EPYC, Intel Xeon).", "melt and quench of the insulator on the channel with PET-MAD, 10 runs (239 atoms): 743 to 2,150 s each on 16 vCPUs (AMD EPYC, Intel Xeon).", "r²SCAN relaxation of the stack in our DFT code, 10 runs (239 atoms): 76 to 174 s each on 16 vCPUs (AMD EPYC, Intel Xeon)."]}